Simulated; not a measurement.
{"formula": "Fe2SnBr8", "space_group": "C2/m", "property": "Bader charges", "method": {"name": "r²SCAN+U+rVV10 (U = 2.5 eV on Fe), with Bader's analysis of the density", "program": "our DFT code", "known_error": "In our tests on over 100 crystals, our DFT code's and VASP's mean charges of an element differed by 0.01 e in the median, and by about 0.3 e at most, in perchlorates, where our DFT code's match a calculation with all the electrons."}, "notes": ["A Bader charge is not an oxidation state: in a salt it's usually smaller, and in an alloy it also counts how the atoms share the space.", "Our own script averages the atoms' charges, and gives any maximum of the density on a bond between two like atoms of a non-metal or metalloid to those atoms.", "The values leave out spin–orbit coupling.", "The remaining notes are on the crystal's structure and ground state.", "In our tests on five chlorides and bromides, the gap in r²SCAN with a U was up to 1.5 eV too narrow.", "r²SCAN+U+rVV10 can choose the wrong magnetic order, or give one to a crystal that really has none."], "values": {"mean_charges_e": {"Fe": 1.4, "Sn": 1.24, "Br": -0.5}, "mean_basin_volumes_Å3": {"Fe": 12.5, "Sn": 23.1, "Br": 38.9}}, "structure": {"cell": {"a": 13.889, "b": 7.886, "c": 6.655, "beta": 96.85}, "sites": [["Fe", "4i", 0.185, 0, 0.6314], ["Sn", "2a", 0, 0, 0], ["Br", "4i", 0.182, 0, 0.2743], ["Br", "4i", 0.3458, 0, 0.7662], ["Br", "8j", 0.0961, 0.2342, 0.7418]], "relaxed_in": "r²SCAN+U+rVV10 (U = 2.5 eV on Fe)", "starting_structure": "a calculated one, made by putting other elements into a structure from the Materials Project or the Crystallography Open Database and relaxing it with the learned potential PET-OMat"}, "ground_state": {"method": "r²SCAN+U+rVV10", "program": "our DFT code", "energy_above_hull_meV_per_atom": 137, "magnetic_order": "antiferromagnetic"}, "run_times": {"this_property": ["Our DFT code, r²SCAN+U+rVV10 single point with Bader charges (11 atoms, 120 k-points, spin-polarised): 69 s on 16 vCPUs (Intel Xeon)."]}}